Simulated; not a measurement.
{"formula": "AmAu4", "space_group": "I4/mmm", "property": "Bader charges", "method": {"name": "r²SCAN, with Bader's analysis of the density", "program": "our DFT code", "known_error": "In our tests on over 100 crystals, our DFT code's and VASP's mean charges of an element differed by 0.01 e in the median, and by about 0.3 e at most, in perchlorates, where our DFT code's match a calculation with all the electrons."}, "notes": ["A Bader charge is not an oxidation state: in a salt it's usually smaller, and in an alloy it also counts how the atoms share the space.", "Our own script averages the atoms' charges, and gives any maximum of the density on a bond between two like atoms of a non-metal or metalloid to those atoms.", "Electrons between the atoms, as in an electride, count as an atom's unless the density has a maximum there.", "The values leave out spin–orbit coupling.", "The remaining notes are on the crystal's structure and ground state.", "Nearly all the compounds of Am from which the hull is built are copies of like elements' compounds, so a missing competing phase is likelier than usual.", "A partly filled 5f shell has several states in r²SCAN, and a calculation can end in one that is up to 0.1 eV per atom above the lowest, with another gap and another ranking of the magnetic orders. In our tests, r²SCAN's volumes for metals with moments on americium ran from 4 to 15% too large. In our tests against measurement, r²SCAN bound trivalent americium too weakly, by about 0.8 eV for each Am atom, and tetravalent by 0.4. So it can make americium divalent where it really isn't.", "The ground state's moments on americium are the spins alone, without the orbital moments that spin–orbit coupling brings. In trivalent americium, the usual kind, the orbital moment cancels the spin, so americium may really have no moment.", "DFT can miss strong correlation in the 5f bands of americium, so the real states at the Fermi level may be quite different.", "r²SCAN can give a metal moments that are too large, or that the real one lacks, and can choose the wrong order."], "caution": "The crystal's structure or ground state is in some doubt; see the notes after the results.", "structure": {"cell": {"a": 6.59, "c": 4.884}, "sites": [["Am", "2a", 0, 0, 0], ["Au", "8j", 0.2017, 0.5, 0]], "relaxed_in": "r²SCAN", "starting_structure": "a guess, made by putting other elements into another crystal's structure, with its cell estimated from like compounds, by learned potentials and a fit to DFT's volumes"}, "values": {"mean_charges_e": {"Am": 1.49, "Au": -0.37}, "mean_basin_volumes_Å3": {"Am": 20.4, "Au": 21.4}}, "ground_state": {"method": "r²SCAN", "program": "our DFT code", "energy_above_hull_meV_per_atom": 40, "magnetic_order": "antiferromagnetic"}, "notes_on_the_results": {"notes": ["The remaining notes are on the crystal's structure and ground state.", "In its magnetic order, a distortion strains the crystal by up to 0.4% and shifts atoms by up to 0.01 Å, which is averaged out in the structure that is given.", "Spin–orbit coupling takes the ground state's density of states at the Fermi level from 0.49 to 0.86 per eV per atom. So large a change may come from a sharp peak, and is then unreliable."]}, "run_times": {"this_property": ["Our DFT code, r²SCAN single point with Bader charges (10 atoms, 432 k-points, spin-polarised): 37 s on 16 vCPUs (Intel Xeon)."]}}